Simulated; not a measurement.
{"step": "Co(CH3NC(CH3)NCH2)* → Co* + CH3NC(CH3)NCH2*", "face": "CoSi(100)", "about": "Part of a network of reactions for the thermal atomic layer deposition of CoSi on itself. The slab was cut from the crystal at rev-vdW-DF2's lattice (a = 4.419 Å), and is 7.5 Å thick, with its lowest 50% of atoms held and Co and Si outermost. In rev-vdW-DF2 it had the lowest surface energy, by only 1 to 3%, of 29 endings of 6 low-index faces that aren't polar, each in its smallest cell, at chemical potentials midway between those of the film's equilibria with its two neighbouring solids. In rev-vdW-DF2's tests of this slab with Cl, CO and an adatom, a finer k-mesh than the energies' moved an energy of adsorption by up to 0.008 eV (0.5%), a wider cell (where the site was the same) by 0.005 eV (0.3%), and more held layers by 0.01 eV (0.7%), where the percentages are of those energies' mean size. The clean slab has no moment in rev-vdW-DF2, but r²SCAN+rVV10 has a magnetic state that is 20 meV an atom lower, which isn't used.", "method": "Plane-wave PAW DFT in our DFT code. rev-vdW-DF2 made the structures and vibrations, from starts that learned potentials proposed, and r²SCAN+rVV10, optB88-vdW and RPBE are single points on those structures. optB88-vdW is close kin to rev-vdW-DF2, so their agreement shows little, and RPBE has no dispersion, so it binds large fragments too weakly. A star marks what is adsorbed. Each fragment is alone in its cell on a clean face, where a film that grows is crowded and rough. Energies are electronic, with no zero-point energy unless they say so. The slab is Co48Si48, with its lowest 48 atoms held, in a cell of 1.17 nm² by 25 Å, with a dipole correction. Its k-mesh is 2×2 shifted for structures and 3×3 for energies, which are extrapolated from a Gaussian smearing of 0.2 eV. Each energy had a search for lower electronic states. rev-vdW-DF2's also tested for a magnet, and the other methods have spin only where it found one. Wavenumbers are with the slab held still, so by the reduced mass the stretch of a bond to one of its atoms is too low, by up to about half where that atom is much the lighter. Reactants and products are each at their lowest found, and apart, from runs that aren't among those timed here. Atoms count as bonded within 1.22 times the sum of their covalent radii plus 0.1 Å, and hollows of different stacking aren't told apart.", "search": "The learned potential PET-MAD began 32 scans, and refined the lowest, which it also tried at 24 other places. Another learned potential climbed from 32 copies of the lowest tops. DFT tried 2 of the lowest paths, and a lower one may exist. Moves between sites and conformers are taken to be faster than the step. One calculator jumped between all these structures, which is the likely cause of any warning on its trajectory's energy.", "known_errors": ["Against 15 barriers of small molecules on Ru, Rh, Ir and NiAl, derived from measurements (three are those of functionals that match molecular beams, one of them RPBE), the mean absolute error was 0.41 eV (46% of the mean size) in rev-vdW-DF2, 0.50 (55%) in r²SCAN+rVV10, 0.35 (39%) in optB88-vdW and 0.16 (18%) in RPBE. On average rev-vdW-DF2 put the 7 from the gas 0.56 eV (77%) too low, the 5 splittings on the surface 0.29 eV (31%) too low and the 3 recombinations 0.28 eV (22%) too high. In rev-vdW-DF2, 29 differences between them of over 0.2 eV (0.87 on average) were 58% off, and 86% had the right sign. So rev-vdW-DF2 missed our pass mark (0.2 eV and 25%, with differences under 50% off and 85% right in sign). RPBE met it. Trends between faces are barely tested. No measured case had a halogen, a precursor or a large ligand, or was on Mo or a silicide.", "In all 26 whole reactions that were checked against tabulated enthalpies (of metal halides, carbonyls and RuO₄), all four methods put the way from the gaseous precursor to the film too far uphill, by a mean 1.6 to 1.9 eV a molecule (47% to 57% of the mean size). Their spread doesn't show this error, and how it's shared among the steps is unknown.", "A random 162 steps were searched again on PET-MAD alone, about three times as hard and from another seed. In rev-vdW-DF2 its top was over 0.1 eV lower (about 14% of a typical barrier) in 24, and that much higher in 11. Only 10 of the lower ones were converged saddles that lead to the products, and those were at most 0.5 eV lower.", "As a test of the program alone, VASP made r²SCAN+rVV10 single points on the same structures for 1099 steps of smaller fragments without spin. Its barriers differed from our DFT code's by a mean 0.004 eV (0.6% of their mean size), and by at most 0.03."], "outcome": "The top is a saddle that was converged on DFT's forces, with a negative curvature along its mode. DFT relaxations from its two sides gave the structures before and after it. Those could stop at 0.05 eV/Å, so either may be a shelf and no true minimum.", "top_above_the_reactants_eV": {"rev-vdW-DF2": 0.75, "r²SCAN+rVV10": 0.95, "optB88-vdW": 0.72, "RPBE": 0.73, "range": "0.23 eV, 29% of their mean size (0.23 eV without RPBE)"}, "reaction_energy_eV": {"rev-vdW-DF2": 0.2, "r²SCAN+rVV10": 0.4, "optB88-vdW": 0.17, "RPBE": 0.13, "range": "0.27 eV, 120% of their mean size (0.23 eV without RPBE)", "signs": "agree"}, "rates": {"about": "By transition-state theory, at kT/h over the highest in free energy of the top and the two sides, with no tunnelling, diffusion or count of equivalent paths. Where two fragments meet, a constant is per site, and is to be multiplied by both coverages. The adsorbate's atoms vibrate harmonically on a rigid slab, with imaginary modes and those under 50 cm⁻¹ raised to that, which understates the entropy of what is loosely bound.", "°C": [200, 300, 400], "forward": {"rev-vdW-DF2_zero_point_change_to_the_top_eV": -0.02, "rev-vdW-DF2_prefactor_over_the_top_at_300_°C_per_s": "8.8e+11", "log10_rate_constant_per_s": {"rev-vdW-DF2": [4.1, 5.5, 6.5], "r²SCAN+rVV10": [2.0, 3.8, 5.0], "optB88-vdW": [4.4, 5.8, 6.7], "RPBE": [4.4, 5.7, 6.6], "range": [2.4, 2.0, 1.7], "range_without_RPBE": [2.4, 2.0, 1.7]}}, "backward": {"rev-vdW-DF2_zero_point_change_to_the_top_eV": -0.03, "rev-vdW-DF2_prefactor_over_the_top_at_300_°C_per_s": "1.8e+12", "log10_rate_constant_per_s": {"rev-vdW-DF2": [6.7, 7.7, 8.4], "r²SCAN+rVV10": [6.7, 7.7, 8.4], "optB88-vdW": [6.6, 7.6, 8.3], "RPBE": [6.2, 7.2, 8.0], "range": [0.5, 0.5, 0.4], "range_without_RPBE": [0.1, 0.1, 0.1]}}}, "in_rev-vdW-DF2": {"apart": {"Co(CH3NC(CH3)NCH2)*": "Co to 3 Co and 2 Si; C to 1 Si; N to 1 Co", "Co*": "Co to 3 Co and 2 Si", "CH3NC(CH3)NCH2*": "C to 1 Co; N to 1 Si; N to 1 Co"}, "along_the_path": {"before": {"eV_against_the_top_on_the_structures_mesh": -0.67, "parting_Co1–N11_Å": 1.86, "bonded": "Co to 3 Co and 2 Si; C to 1 Si; N to 1 Co"}, "top": {"eV_against_the_top_on_the_structures_mesh": 0.0, "parting_Co1–N11_Å": 2.08, "bonded": "Co to 2 Co and 2 Si; C to 1 Si; N to 1 Co; N to 1 Si"}, "after": {"eV_against_the_top_on_the_structures_mesh": -0.4, "parting_Co1–N11_Å": 3.71, "bonded": "Co to 3 Co and 2 Si; C to 1 Si; N to 1 Co; N to 1 Si"}}, "at_the_top": {"bonds_to_the_slab_Å": {"Co1–Si(s)": [2.25, 2.28], "Co1–Co(s)": [2.41, 2.55], "C2–Si(s)": [1.96], "N5–Co(s)": [1.92], "N11–Si(s)": [2.21]}, "own_bonds_Å": {"C2–N5": 1.46, "N5–C6": 1.31, "C6–C7": 1.5, "Co1–N11": 2.08, "C6–N11": 1.39, "N11–C12": 1.46}, "bader_charge_e": -1.02, "bader_charges_e": {"Co1": 0.07, "C2": -0.24, "N5": -1.13, "C6": 0.95, "C7": 0.02, "N11": -1.17, "C12": 0.32}, "work_function_eV": {"clean": 4.79, "with_it": 3.65}, "d_band_centre_of_the_bonded_atoms_when_clean_eV": -1.2, "moment_of_the_cell_μB": 1.7, "largest_move_of_a_slab_atom_Å": 0.27, "wavenumbers_cm-1": "52i 79 102 119 147 150 176 202 214 232 250 257 296 325 513 525 538 616 664 805 924 1003 1017 1086 1111 1116 1118 1144 1295 1354 1380 1395 1413 1419 1435 1438 1521 2893 2903 2943 2952 2961 2966 2993 3052", "structure_Å": "Co1 0.00 0.00 1.11; C2 -4.01 0.05 2.00; H3 -3.95 0.95 2.64; H4 -4.73 -0.67 2.43; N5 -2.69 -0.56 1.79; C6 -1.93 -1.13 2.68; C7 -2.30 -1.28 4.12; H8 -3.23 -0.74 4.35; H9 -2.45 -2.35 4.36; H10 -1.50 -0.91 4.78; N11 -0.73 -1.62 2.18; C12 0.16 -2.38 3.06; H13 0.57 -1.75 3.87; H14 -0.33 -3.26 3.50; H15 1.01 -2.73 2.45; Co(s) 0.37 -1.19 -0.95; Si(s) -0.77 1.10 -0.73; Si(s) 1.97 0.42 0.11; Co(s) -2.19 -0.56 -0.06; Si(s) -4.40 0.51 0.14; Si(s) -1.06 -2.56 0.20"}}, "doubts": ["Some of these results are doubtful; see the notes after them."], "notes_on_the_results": {"doubts": ["Co* has a moment, but r²SCAN+rVV10 would make the whole slab a magnet. So that method ran without spin, and its energy includes rev-vdW-DF2's change with spin, of -0.08 eV.", "The top has a moment, but r²SCAN+rVV10 would make the whole slab a magnet. So that method ran without spin, and its energy includes rev-vdW-DF2's change with spin, of -0.09 eV."]}, "run_times": ["a search for a fragment's poses with the learned potential PET-MAD (111 atoms): 1,083 s on 16 vCPUs (Intel Xeon).", "a search for a step's saddles with the learned potential PET-MAD (111 atoms): 2,491 s on 16 vCPUs (AMD EPYC).", "rev-vdW-DF2 search for a saddle and its ends in our DFT code, with the learned potential PET-MAD choosing the steps, 2 runs (111 atoms): 1,829 to 1,860 s each on 16 vCPUs (AMD EPYC).", "rev-vdW-DF2 relaxation of a slab in our DFT code (96 atoms): 26 s on 16 vCPUs (AMD EPYC).", "rev-vdW-DF2 single point on a slab in our DFT code, with a search for lower electronic states, 3 runs (96 to 111 atoms): 18 to 381 s each on 16 vCPUs (AMD EPYC, Intel Xeon).", "r²SCAN+rVV10 single point on a slab in our DFT code, with a search for lower electronic states, 2 runs (96 to 111 atoms): 173 to 185 s each on 16 vCPUs (AMD EPYC).", "optB88-vdW single point on a slab in our DFT code, with a search for lower electronic states (96 atoms): 42 s on 16 vCPUs (AMD EPYC).", "RPBE single point on a slab in our DFT code, with a search for lower electronic states (96 atoms): 36 s on 16 vCPUs (AMD EPYC).", "searches for saddles and their ends with a learned potential, and not DFT (111 atoms): 35 s on one shared H100.", "rev-vdW-DF2 single point on a slab in our DFT code, with a search for lower electronic states (111 atoms): 314 s on 32 vCPUs (AMD EPYC).", "optB88-vdW single point on a slab in our DFT code, with a search for lower electronic states (111 atoms): 551 s on 32 vCPUs (AMD EPYC).", "RPBE single point on a slab in our DFT code, with a search for lower electronic states (111 atoms): 474 s on 32 vCPUs (AMD EPYC).", "rev-vdW-DF2 force constants of an adsorbate by finite differences in our DFT code, 3 runs (111 atoms): 839 to 1,598 s each on 16 vCPUs (AMD EPYC, Intel Xeon)."]}